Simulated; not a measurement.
{"formula": "Ba2InSbSe5", "space_group": "Cmc2_1", "property": "point defect", "of": {"defect": "La on Ba's site", "site": ["Ba", "4a", 0, 0.1134, 0]}, "method": {"name": "r²SCAN+rVV10 supercell at one k-point, searched from several starting structures in PBEsol, corrected for its size, and set against HSE06's band edges", "program": "VASP 6.6.1, with our DFT code for the band edges and the permittivity, and pydefect 0.10.1 for the correction"}, "notes": ["Only the nearest neighbours are listed, so longer bonds may be left out.", "The remaining notes are on the crystal's structure and ground state.", "Without spin–orbit coupling, a narrow gap in r²SCAN+rVV10 of a compound of Sb, Te, Hg or Tl can be too wide as well as too narrow."], "caution": "Some of these results are doubtful; see the notes after them.", "values": {"stable_charges": null, "transition_levels": null, "formation_energy_with_fermi_level_at_valence_band_top_eV": null, "formation_energy_with_fermi_level_in_mid_gap_eV": null}, "structure": {"cell": {"a": 4.304, "b": 19.022, "c": 13.157}, "sites": [["Ba", "4a", 0, 0.1134, 0], ["Ba", "4a", 0, 0.1297, 0.3788], ["In", "4a", 0, 0.4393, 0.2418], ["Sb", "4a", 0, 0.218, 0.6658], ["Se", "4a", 0, 0.0439, 0.6306], ["Se", "4a", 0, 0.2836, 0.0252], ["Se", "4a", 0, 0.3104, 0.3213], ["Se", "4a", 0, 0.3545, 0.687], ["Se", "4a", 0, 0.4963, 0.9121]], "relaxed_in": "r²SCAN+rVV10", "starting_structure": "a measured one from the Crystallography Open Database"}, "ground_state": {"method": "r²SCAN+rVV10", "program": "our DFT code", "energy_above_hull_meV_per_atom": 0, "magnetic_order": "none"}, "notes_on_the_results": {"notes": ["By its imaginary polar vibration the perfect crystal would distort at 0 K, and these numbers are for the undistorted form.", "Charges from +1 to −1 were calculated, in a supercell of 54 atoms whose images lie 11.5 Å apart. There, at one mean-value k-point, away from Γ, VASP relaxed eleven defect structures with PBEsol, and then, with r²SCAN+rVV10, the best at each charge that the defect held. A relaxation stops, often at its first step in the second functional, once it is predicted to gain under 4 meV more in the first or 8 meV in the second, and that gain is counted. One that runs out of steps may have up to 50 meV left. The size correction (after Kumagai and Oba) uses a static permittivity taken as 15 to over 200 by axis. In our DFT code's perturbation theory with r²SCAN a polar vibration is imaginary, at 38i cm⁻¹, so the crystal has no static permittivity of its own, and that vibration is taken as real and very soft. Of two sites it is on the one that is lowest at a charge of +1, by 0.04 eV in PBEsol. Its other charges were started only there, and on another site its levels may differ.", "The band edges are HSE06's, by our DFT code, 1.5 eV apart. Aligned by the mean electrostatic potential, HSE06's valence-band top lies 0.19 eV below r²SCAN+rVV10's, and its conduction-band bottom 0.18 eV above r²SCAN+rVV10's, whose gap is 1.10 eV with the supercell's settings. These values leave out spin–orbit coupling, which narrows the ground state's gap by 0.03 eV. Unless it is said below, a deep level stays put while those edges move, so its depth changes by that edge's shift.", "The defect's levels aren't settled, since at a charge of −1 the whole cell rearranged. Started from the same rearrangement, the perfect supercell gains nothing that matters in PBEsol, so the rearrangement is the defect's own, and reaches too far for this cell.", "The study goes on without counting those runs of the defect, so none of the numbers below is settled. That leaves no calculated state at a charge of −1, though one there may be stable. It may lie far lower, so any formation energy below may be far too high, and any charge beyond those that were calculated is a guess. As the Fermi level rises through the gap, the defect's charge goes from +1 to 0. (+1/0) is shallow: no deeper state of its electron was found, and a hydrogen-like model with a calculated band mass of 0.24 free-electron masses binds it by under 0.01 eV.", "At a charge of +1, it has 8 Se at 3.11 to 3.37 Å, where Ba had 8 Se at 3.25 to 3.50 Å.", "Formation energy, not settled: 0.13 eV with the Fermi level in mid-gap (−0.61 eV at the valence-band top and 0.87 eV at the conduction-band bottom), under the conditions of growth that favour the defect most, with chemical potentials, counted from the elements at 0 K, of −5.07 eV for La and −4.34 eV for Ba, in equilibrium with elemental Sb, solid BaLa₂In₂Se₇ from OQMD and solid BaLaSb₂Se₆ from the Materials Project. Where the energy is below zero, the defect would form until it had moved the Fermi level.", "At a charge of −1 at least one starting structure didn't settle, or rearranged the whole cell, and is left out. Where La has a partly filled d or f shell, its levels are less sure, since r²SCAN misplaces such a shell. At a charge of −1 the extra electrons spread widely from each of the search's usual starting structures that settled in PBEsol, whose conduction band lies too low. So four distorted starting structures were relaxed again at a k-point where that band lies 0.74 eV higher. The lowest structure that kept those electrons localised is the best at that charge back at the usual k-point, but its distortion reaches too far for this cell. A DX centre isn't ruled out.", "These further numbers aren't settled. A state at a charge of −1 isn't counted, since the whole cell rearranged. If it is counted, then by r²SCAN+rVV10's own states, at +1 and −1, (+1/−1) lies 0.02 eV below the conduction-band bottom."], "on_the_method": {"known_error": "Twenty donors' levels were 0.15 eV from measured ones on average, but the seven deeper than 0.1 eV were 0.4 off and the worst 1.4; formation energies were 0.5 eV off for Schottky and Frenkel pairs, nearly all in halides, and a like calculation of neutral oxygen vacancies was 0.8 eV off."}}, "run_times": {"this_property": ["Our DFT code, r²SCAN single point, 2 runs (18 atoms): 50 s (20 k-points) and 2.4 min (80 k-points) on 4 vCPUs (Intel Xeon).", "Our DFT code, r²SCAN single point with band energies, 2 runs (18 atoms, 20 k-points): 12 s (bands at 21 k-points) and 18 s (bands at 49 k-points) on 16 vCPUs (AMD EPYC).", "Our DFT code, r²SCAN single point with band energies (18 atoms, 20 k-points, bands at 17 k-points): 2.0 min on 4 vCPUs (Intel Xeon).", "Our DFT code, HSE06 single point with band energies (18 atoms, 40 k-points, bands at 2 k-points): 6.8 min on 32 vCPUs (AMD EPYC).", "Our DFT code, r²SCAN single point with band energies (18 atoms, 60 k-points, bands at 4 k-points): 43 s on 4 vCPUs (AMD EPYC).", "Our DFT code, r²SCAN DFPT Γ-point phonons, permittivity and Born charges with their ground state (18 atoms, 40 k-points, further k-points of its own for the field's response): 3.2 min on 16 vCPUs (AMD EPYC).", "Our DFT code, r²SCAN DFPT Γ-point phonons with their ground state (18 atoms, 120 k-points): 3.2 min on 16 vCPUs (AMD EPYC).", "pydefect, finite-size charge corrections, 12 runs: 3 to 4 s each on 4 vCPUs (Intel Xeon), summing to 37 s.", "Its runs, timed or not, include those on the perfect crystal, and any on an element, but not those behind its hull of competing phases."]}}